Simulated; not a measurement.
{"formula": "MgHg3Se4", "space_group": "P-43m", "property": "point defect", "of": {"defect": "La on Hg's site"}, "method": {"name": "HSE06 supercell at one k-point, with the atoms held where r²SCAN+rVV10 left them after a search in PBEsol, and corrected for its size", "program": "VASP 6.6.1, with our DFT code for the band gap and the permittivities, and pydefect 0.10.1 for the correction"}, "notes": ["Charges from +1 to −1 were calculated, in a supercell of 48 atoms whose images lie 10.5 Å apart. There, at one mean-value k-point, away from Γ, VASP relaxed eleven defect structures with PBEsol, and then, with r²SCAN+rVV10, the best at each charge that the defect held. A relaxation stops, often at its first step in the second functional, once it is predicted to gain under 4 meV more in the first or 8 meV in the second, and that gain is counted. One that runs out of steps may have up to 50 meV left. The size correction (after Kumagai and Oba) uses a static permittivity of 18.2, from our DFT code's perturbation theory with r²SCAN. That functional gives this crystal a direct gap of only 0.33 eV, so the permittivity is a rough one, from a coarse k-mesh that avoids the points of high symmetry.", "A shallow level's depth isn't the hybrid's own, since the model takes its mass and permittivity from the study in r²SCAN.", "The remaining notes are on the crystal's structure and ground state.", "The ground state's two gaps alone don't show whether spin–orbit coupling has inverted the bands."], "caution": "Some of these results are doubtful; see the notes after them.", "structure": {"cell": {"a": 6.089}, "sites": [["Mg", "1a", 0, 0, 0], ["Hg", "3c", 0, 0.5, 0.5], ["Se", "4e", 0.2437, 0.2437, 0.2437]], "relaxed_in": "r²SCAN+rVV10", "starting_structure": "a calculated one, made by putting other elements into a structure from the Materials Project or the Crystallography Open Database and relaxing it with the learned potential PET-OMat"}, "values": {"host_band_gap_eV": 0.77, "stable_charges": [1, 0], "transition_levels": [{"charges": "+1/0", "above_valence_band_eV": 0.77, "below_conduction_band_eV": 0.0, "kind": "shallow donor"}]}, "ground_state": {"method": "r²SCAN+rVV10", "program": "our DFT code", "energy_above_hull_meV_per_atom": 37, "magnetic_order": "none"}, "notes_on_the_results": {"notes": ["VASP then ran HSE06 on two of the defect's structures and on the perfect cell, with the atoms held. Those are the states that were stable in r²SCAN or might become so, with any other spin that lay lowest in PBEsol but that neither of the two could hold, and the hybrid hasn't tested any other charge. The valence-band top is the perfect cell's highest level, moved by r²SCAN's step from its k-point to the true top, and the gap of 0.8 eV is HSE06's by our DFT code. These values leave out spin–orbit coupling, which narrows the ground state's gap by 0.10 eV.", "As the Fermi level rises through the gap, the defect's charge goes from +1 to 0. (+1/0) is shallow: no deeper state of its electron was found, and a hydrogen-like model with a calculated band mass of 0.072 free-electron masses binds it by under 0.01 eV. No negative state was found to be stable in the gap.", "Counting from the valence-band top, the study from r²SCAN+rVV10's energies, in the same gap, has (+1/0) shallow, under 0.01 eV from the conduction-band bottom by a hydrogen-like model.", "At a charge of +1, it has 4 Se at 2.86 Å, where Hg had 4 Se at 2.66 Å.", "Where La has a partly filled d or f shell, its levels are less sure, since its structures and spins come from semilocal functionals, and a hybrid too can misplace such a shell. At a charge of −1 the extra electrons spread widely from each of the search's usual starting structures that settled in PBEsol, whose conduction band lies too low. So four distorted starting structures were relaxed again at a k-point where that band lies 0.10 eV higher. The lowest structure that kept those electrons localised was relaxed in r²SCAN+rVV10 at the usual k-point, and kept them there too.", "With so narrow a gap in r²SCAN the bands are far from parabolic, so the band mass is rough, and so is a shallow level's depth. Only the nearest neighbours are listed, so longer bonds may be left out.", "Another form of this crystal is 1 meV per atom lower, so this one may be unstable to a distortion that this supercell can't hold.", "The remaining notes are on the crystal's structure and ground state.", "In r²SCAN+rVV10, a gap as narrow as this crystal's is often half the real one, or less."], "on_the_method": {"known_error": "Twenty donors' levels were 0.13 eV from measured ones on average, but the eight deeper than 0.1 eV were 0.3 off and the worst 1.2."}}, "run_times": {"this_property": ["Our DFT code, r²SCAN single point, 2 runs (8 atoms): 5 s (54 k-points) and 7 s (256 k-points) on 4 vCPUs (AMD EPYC).", "Our DFT code, r²SCAN single point with band energies, 3 runs (8 atoms, 5×5×5 k-mesh): from 6 s (bands at 2 k-points) to 10 s (bands at 36 k-points) on 4 vCPUs (AMD EPYC), summing to 25 s.", "Our DFT code, HSE06 single point with band energies (8 atoms, 5×5×5 k-mesh, bands at 1 k-point): 47 s on 16 vCPUs (AMD EPYC).", "Our DFT code, r²SCAN single point with band energies (8 atoms, 5×5×5 k-mesh, bands at 4 k-points): 7 s on 4 vCPUs (AMD EPYC).", "Our DFT code, r²SCAN DFPT permittivity and Born charges with their ground state (8 atoms, 32 k-points): 3.6 min on 4 vCPUs (AMD EPYC).", "Our DFT code, r²SCAN DFPT Γ-point phonons with their ground state (8 atoms, 32 k-points): 11 min on 4 vCPUs (AMD EPYC).", "pydefect, finite-size charge corrections, 13 runs: 2 to 3 s each on 4 vCPUs (AMD EPYC), summing to 29 s.", "Its runs, timed or not, include those on the perfect crystal, and the semilocal search for the defect's structures."]}}